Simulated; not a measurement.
{"formula": "Bi14Te13S8", "space_group": "R-3", "property": "electric field gradients and quadrupole couplings", "method": {"name": "r²SCAN+rVV10", "program": "dft", "known_error": "In our tests on 74 crystals, 83 quadrupole couplings of various elements lay typically 10% from the measured ones, and within 25% four times in five, though small ones can be far off."}, "notes": ["The gradients are for atoms at rest. Vzz is the tensor's principal value of largest size. A coupling is the size of eQVzz/h, for the isotope's tabulated quadrupole moment Q (Stone, IAEA, INDC(NDS)-0833, 2021, and for Bi arXiv:2503.19488). A site's number counts its element's sites in the structure's order. The gradients are calculated with harder PAW data than usual, which can change the gradients at elements other than Bi by about a tenth.", "Spin–orbit coupling is left out, which can move the gradients at and beside Bi and Te. In our tests it moved some heavy elements' by next to nothing, and Bi's in Bi₂Se₃ by over half.", "The remaining notes are on the crystal's structure and ground state.", "The ground state's band edges weren't searched for again with spin–orbit coupling, so its gap with that may be too wide. The ground state's two gaps alone don't show whether spin–orbit coupling has inverted the bands.", "Without spin–orbit coupling, the gap in r²SCAN+rVV10 of a compound of Pb, Bi or Po can be far wider than the real one, as it is in PbTe and Bi₂Te₃.", "With spin–orbit coupling a gap in r²SCAN+rVV10 is usually too narrow, unless the bands are inverted, so it needn't be nearer the real one than the gap without."], "caution": "Some of these results are doubtful; see the notes after them.", "values": {"sites": {"Bi1": {"Vzz_1e21_V_per_m2": 1.12, "asymmetry": 0.0, "Vzz_axis": "along c", "isotope": "209Bi", "quadrupole_coupling_size_MHz": 11.5, "highest_NQR_line_MHz": 1.91}, "Bi2": {"Vzz_1e21_V_per_m2": 15.0, "asymmetry": 0.3, "Vzz_axis": "towards a neighbouring S", "isotope": "209Bi", "quadrupole_coupling_size_MHz": 153, "highest_NQR_line_MHz": 25.3}, "Bi3": {"Vzz_1e21_V_per_m2": -9.37, "asymmetry": 0.49, "Vzz_axis": "towards a neighbouring Te", "isotope": "209Bi", "quadrupole_coupling_size_MHz": 95.6, "highest_NQR_line_MHz": 15.6}, "Te1": {"Vzz_1e21_V_per_m2": 3.92, "asymmetry": 0.0}, "Te2": {"Vzz_1e21_V_per_m2": 6.83, "asymmetry": 0.91}, "Te3": {"Vzz_1e21_V_per_m2": -3.09, "asymmetry": 0.99}, "S1": {"Vzz_1e21_V_per_m2": -4.41, "asymmetry": 0.0, "isotope": "33S", "quadrupole_coupling_size_MHz": 7.39, "highest_NQR_line_MHz": 3.7}, "S2": {"Vzz_1e21_V_per_m2": 1.23, "asymmetry": 0.87, "isotope": "33S", "quadrupole_coupling_size_MHz": 2.06, "highest_NQR_line_MHz": 1.15}}}, "structure": {"cell": {"a": 11.206, "c": 30.682}, "sites": [["Bi", "6c", 0, 0, 0.3923], ["Bi", "18f", 0.0432, 0.2295, 0.2772], ["Bi", "18f", 0.052, 0.2475, 0.0613], ["Te", "3a", 0, 0, 0], ["Te", "18f", 0.0518, 0.2408, 0.8833], ["Te", "18f", 0.0618, 0.2426, 0.4509], ["S", "6c", 0, 0, 0.2323], ["S", "18f", 0.0419, 0.237, 0.666]], "relaxed_in": "r²SCAN+rVV10", "starting_structure": "a calculated one from the Materials Project"}, "ground_state": {"method": "r²SCAN+rVV10", "program": "dft", "energy_above_hull_meV_per_atom": 17, "magnetic_order": "none"}, "notes_on_the_results": {"notes": ["By Löwdin's projections, Bi1's p orbital along the axis of Vzz holds 0.82 electrons, and the two across it 0.83 each on average; Bi2's p orbital along the axis of Vzz holds 0.73 electrons, and the two across it 0.82 each on average; Bi3's p orbital along the axis of Vzz holds 0.87 electrons, and the two across it 0.84 each on average. These counts move charge from anions to cations, so they compare only between sites with like neighbours, and to about 0.03 electron. In our tests an imbalance of under 0.2 electron followed the gradient poorly.", "Where the asymmetry is near 1, Vzz's sign and axis say little."]}, "run_times": {"this_property": ["r²SCAN+rVV10 single point with electric field gradients (35 atoms, 50 k-points, 800 eV cutoff): 92 s on 16 vCPUs (AMD EPYC).", "r²SCAN+rVV10 single point (35 atoms, 50 k-points): 53 s on 16 vCPUs (AMD EPYC).", "Together these used 39 vCPU-minutes."]}}